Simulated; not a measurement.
{"formula": "BaY2Te4", "space_group": "Pnma", "property": "point defect", "of": {"defect": "Y on Ba's site"}, "method": {"name": "HSE06 supercell at one k-point, with the atoms held where r²SCAN+rVV10 left them after a search in PBEsol, and corrected for its size", "program": "VASP 6.6.1, with our DFT code for the band gap and the permittivities, and pydefect 0.10.1 for the correction"}, "notes": ["Charges from +1 to −1 were calculated, in a supercell of 84 atoms whose images lie 13.4 Å apart. There, at one mean-value k-point, away from Γ, VASP relaxed ten defect structures with PBEsol, and then, with r²SCAN+rVV10, the best at each charge that the defect held. A relaxation stops, often at its first step in the second functional, once it is predicted to gain under 4 meV more in the first or 8 meV in the second, and that gain is counted. One that runs out of steps may have up to 50 meV left. The size correction (after Kumagai and Oba) uses a static permittivity of 14.2 to 15.8 by axis.", "Only the nearest neighbours are listed, so longer bonds may be left out.", "A shallow level's depth isn't the hybrid's own, since the model takes its mass and permittivity from the study in r²SCAN.", "The remaining notes are on the crystal's structure and ground state.", "Without spin–orbit coupling, a narrow gap in r²SCAN+rVV10 of a compound of Sb, Te, Hg or Tl can be too wide as well as too narrow.", "With spin–orbit coupling a gap in r²SCAN+rVV10 is usually too narrow, so it needn't be nearer the real one than the gap without."], "caution": "Some of these results are doubtful; see the notes after them.", "values": {"host_band_gap_eV": 1.41, "stable_charges": [1, 0], "transition_levels": [{"charges": "+1/0", "above_valence_band_eV": 1.38, "below_conduction_band_eV": 0.03, "kind": "shallow donor"}]}, "structure": {"cell": {"a": 13.708, "b": 4.458, "c": 16.193}, "sites": [["Ba", "4c", 0.2385, 0.25, 0.1695], ["Y", "4c", 0.059, 0.25, 0.3906], ["Y", "4c", 0.0815, 0.25, 0.9036], ["Te", "4c", 0.0914, 0.25, 0.5765], ["Te", "4c", 0.2956, 0.25, 0.8387], ["Te", "4c", 0.3723, 0.25, 0.5292], ["Te", "4c", 0.4726, 0.25, 0.284]], "relaxed_in": "r²SCAN+rVV10", "starting_structure": "a measured one from the Crystallography Open Database"}, "ground_state": {"method": "r²SCAN+rVV10", "program": "our DFT code", "energy_above_hull_meV_per_atom": 0, "magnetic_order": "none"}, "notes_on_the_results": {"notes": ["VASP then ran HSE06 on two of the defect's structures and on the perfect cell, with the atoms held. Those are the states that were stable in r²SCAN or might become so, and the hybrid hasn't tested any other charge. The valence-band top is the perfect cell's highest level, moved by r²SCAN's step from its k-point to the true top, and the gap of 1.4 eV is HSE06's by our DFT code. These values leave out spin–orbit coupling, which narrows the ground state's gap by 0.20 eV.", "As the Fermi level rises through the gap, the defect's charge goes from +1 to 0. (+1/0) is shallow: no deeper state of its electron was found, and a hydrogen-like model with a calculated band mass of 0.44 free-electron masses binds it by roughly 0.027 eV. No negative state was found to be stable in the gap.", "Counting from the valence-band top, the study from r²SCAN+rVV10's energies, in the same gap, has (+1/0) shallow, about 0.027 eV from the conduction-band bottom by a hydrogen-like model.", "At a charge of +1, it has 8 Te at 3.30 to 3.54 Å, where Ba had 8 Te at 3.53 to 3.72 Å.", "At a charge of −1 the extra electrons spread widely from each of the search's usual starting structures that settled in PBEsol, whose conduction band lies too low. So four distorted starting structures were relaxed again at a k-point where that band lies 0.46 eV higher. None gave a settled structure with those electrons localised in the gap. A DX centre isn't ruled out.", "The remaining notes are on the crystal's structure and ground state.", "The ground state's band edges weren't searched for again with spin–orbit coupling, so its gap with that may be too wide."], "on_the_method": {"known_error": "This sort of defect wasn't checked systematically, but donors' levels deeper than 0.1 eV were 0.3 eV from measured ones on average, and anion vacancies' 0.5 eV."}}, "run_times": {"this_property": ["Our DFT code, r²SCAN single point (28 atoms, 12 k-points): 37 s on 4 vCPUs (AMD EPYC).", "Our DFT code, r²SCAN single point (28 atoms, 60 k-points): 29 s on 16 vCPUs (AMD EPYC).", "Our DFT code, r²SCAN single point with band energies, 2 runs (28 atoms, 12 k-points): 16 s (bands at 7 k-points) and 62 s (bands at 76 k-points) on 16 vCPUs (AMD EPYC).", "Our DFT code, HSE06 single point with band energies (28 atoms, 6 k-points, bands at 2 k-points): 6.2 min on 32 vCPUs (Intel Xeon).", "Our DFT code, r²SCAN single point with band energies (28 atoms, 24 k-points, bands at 4 k-points): 62 s on 4 vCPUs (Intel Xeon Platinum 8259CL).", "Our DFT code, r²SCAN DFPT Γ-point phonons, permittivity and Born charges with their ground state (28 atoms, 24 k-points, further k-points of its own for the field's response): 13 s on one H100 GPU.", "pydefect, finite-size charge corrections, 10 runs: 3 s each on 4 vCPUs (AMD EPYC), summing to 30 s.", "Its runs, timed or not, include those on the perfect crystal, and the semilocal search for the defect's structures."]}}